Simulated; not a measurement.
{"formula": "SrTiO3", "space_group": "R-3c", "property": "effective masses", "method": {"name": "r²SCAN without spin–orbit coupling or phonons, as the bare bands' conductivity masses, averaged over each edge's carriers at 300 K", "program": "The DFT code and BoltzTraP2 26.3.1", "known_error": "In our tests against HSE06 with spin–orbit coupling, r²SCAN's mean masses were 8% off for the electrons of 12 semiconductors and 13% off for the holes of nine, which were mostly too light."}, "notes": ["A carrier's mass is the harmonic mean over directions.", "The distance to the next band is the least at one k-point, among the states within 0.1 eV of the edge.", "The remaining notes are on the crystal's structure and ground state.", "The gap in r²SCAN is typically 20 to 30% too narrow, by our tests."], "structure": {"cell": {"a": 5.526, "c": 13.518}, "sites": [["Sr", "6a", 0, 0, 0.25], ["Ti", "6b", 0, 0, 0], ["O", "18e", 0.4815, 0, 0.25]], "relaxed_in": "r²SCAN", "starting_structure": "a calculated one from the Open Quantum Materials Database"}, "values": {"electron_mass_mₑ": 0.71, "electron_masses_by_direction_mₑ": {"in the ab plane": 0.71, "along c": 0.71}, "electron_density_of_states_mass_mₑ": 2.4, "effective_density_of_conduction_states_at_300_K_per_cm3": 9.1e+19, "conduction_bottom_at": "Γ", "distance_to_the_next_conduction_band_eV": 0.0, "hole_mass_mₑ": 2.0, "hole_masses_by_direction_mₑ": {"in the ab plane": 2.0, "along c": 2.0}, "hole_density_of_states_mass_mₑ": 7.3, "effective_density_of_valence_states_at_300_K_per_cm3": 4.9e+20, "valence_top_at": "Γ", "distance_to_the_next_valence_band_eV": 0.0}, "measured": ["Measured on SrTiO3 (Pm-3m): electron mass 1.5 mₑ (a cyclotron mass, at a low temperature, by quantum oscillations, on electron-doped single crystals).", "Measured on SrTiO3 (phase not stated): electron mass 5 m_e (1.4e+20 carriers per cm³, 0.3 to 4 K, density-of-states, all ellipsoids, n-type, electronic heat capacity).", "Measured on SrTiO3 (Pm-3m): electron mass 1.8 mₑ (roughly, a density-of-states mass, at light doping, below 9 K, from the electronic specific heat, on Nb-doped single crystals)."], "ground_state": {"method": "r²SCAN", "program": "dft", "energy_above_hull_meV_per_atom": 0, "magnetic_order": "none"}, "notes_on_the_results": {"notes": ["Two bands meet at the conduction bottom.", "Two bands meet at the valence top."]}, "run_times": {"this_property": ["r²SCAN single point with band energies (10 atoms, 4×4×4 k-mesh, bands at 49 k-points): 5 s on 4 vCPUs (AMD EPYC).", "r²SCAN single point with band energies, 5 runs (10 atoms, 4×4×4 k-mesh): from 4 s (bands at 260 k-points) to 8 s (bands at 320 k-points) on 16 vCPUs, summing to 31 s.", "BoltzTraP2, band interpolation and Boltzmann transport (10 atoms, 9 bands, 810 irreducible k-points): 30 s on 4 vCPUs (AMD EPYC).", "Together these used 11 vCPU-minutes."]}}